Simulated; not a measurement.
{"formula": "Ca2PtCuN", "space_group": "P4/mmm", "property": "relaxed structure and formation energy", "method": {"name": "r²SCAN", "program": "our DFT code", "known_error": "On compounds other than oxides and halides in our tests, it missed measured formation enthalpies by 0.06 eV per atom and volumes by 1.6% on average. Its competing phases and elements may have used any of our builds. Put on one zero, their energies agreed within 0.13 meV per atom in nine of ten, but about one magnetic run in fifty ended in another state."}, "notes": ["A learned potential took the relaxation's first steps, and DFT finished it. No distortion of lower symmetry was looked for, except any that an order of spins or orbitals brings, so the crystal may be unstable against one.", "The values with spin–orbit coupling rest on a further run, with no atom moved. All the others leave it out. In our tests on six compounds, our DFT code and VASP differed by 0.01 eV per atom on average in the coupling's effect on the formation energy.", "The hull is built from a list of measured and predicted phases of these elements, in the same method. Most of those were relaxed by a learned potential and then loosely by DFT, which in a few left the potential's cell as it was.", "In our tests the cohesive energies of 22 transition metals missed by 0.4 eV per atom on average, and a compound carries its elements' errors in proportion.", "The formation energy is relative to fcc Ca, fcc Pt, fcc Cu and N₂ molecules.", "Our list of phases has no other structure of this formula, so none was compared."], "caution": "Some of these results are doubtful; see the notes after them.", "structure": {"cell": {"a": 4.897, "c": 3.675}, "sites": [["Ca", "2e", 0, 0.5, 0.5], ["Pt", "1a", 0, 0, 0], ["Cu", "1c", 0.5, 0.5, 0], ["N", "1d", 0.5, 0.5, 0.5]], "relaxed_in": "r²SCAN", "before_relaxation": {"source": "a calculated one from the Alexandria database", "space_group": "P4/mmm", "cell": {"a": 4.936, "c": 3.707}, "sites": [["Ca", "2e", 0, 0.5, 0.5], ["Pt", "1a", 0, 0, 0], ["Cu", "1c", 0.5, 0.5, 0], ["N", "1d", 0.5, 0.5, 0.5]]}}, "values": {"formation_energy_eV_per_atom": -0.72, "energy_above_hull_meV_per_atom": 89, "cohesive_energy_eV_per_atom": 4.43, "band_gap_eV": 0.0, "states_at_fermi_level_per_eV_per_atom": 0.1, "unenhanced_sommerfeld_coefficient_mJ_per_K2_per_mol_of_atoms": 0.23, "density_g_per_cm3": 6.65, "volume_Å3_per_atom": 17.63, "magnetic_order": "none", "formation_energy_with_spin_orbit_eV_per_atom": -0.684, "band_gap_with_spin_orbit_eV": 0.0, "states_at_fermi_level_with_spin_orbit_per_eV_per_atom": 0.12, "dimensions_of_bonding": 3, "is_polar": false, "nearest_neighbours_Å": {"Cu–N": 1.84, "Ca–N": 2.45, "Ca–Pt": 3.06}, "neighbours": {"Ca": "2 N at 2.45 Å (180° apart), 4 Pt at 3.06 Å and 4 Cu at 3.06 Å", "Pt": "8 Ca at 3.06 Å and 4 Cu at 3.46 Å", "Cu": "2 N at 1.84 Å (180° apart), 8 Ca at 3.06 Å and 4 Pt at 3.46 Å", "N": "2 Cu at 1.84 Å (180° apart) and 4 Ca at 2.45 Å [NCu₂Ca₄ octahedron]"}, "shortest_distances_of_other_pairs_Å": {"Ca–Ca": 3.46, "Pt–Pt": 3.68, "Cu–Cu": 3.68}, "lowest_mixture_of_other_formulas": [{"formula": "Ca5Cu2N4", "space_group": "P4/ncc", "share_of_atoms": 0.55, "formation_energy_eV_per_atom": -0.798, "structure_is_from": "the Materials Project"}, {"formula": "Ca2Pt3Cu", "space_group": "R-3m", "share_of_atoms": 0.3, "formation_energy_eV_per_atom": -0.889, "structure_is_by_analogy": true}, {"formula": "CaPtCu", "space_group": "Imma", "share_of_atoms": 0.15, "formation_energy_eV_per_atom": -0.696, "structure_is_from": "Alexandria"}], "energy_above_that_mixture_meV_per_atom": 89}, "notes_on_the_results": {"notes": ["The states at the Fermi level are averaged over about 0.1 eV. Its bands overlap so little that this average may be what gives it most of them, so they and the Sommerfeld coefficient are only rough.", "No lower state came from starting with parallel spins.", "It has no gap, as the valence and conduction bands overlap, by at least 0.09 eV.", "With spin–orbit coupling it has no gap, as the valence and conduction bands overlap by at least 0.19 eV. Without it there is none, as they overlap by at least 0.09 eV. The two overlaps come from different k-points, so a change in them needn't all be the coupling's.", "Its bands, in r²SCAN, touch or overlap only slightly, and that functional can close a real gap."]}, "run_times": {"relaxation_and_ground_state": ["The learned potential PET-MAD, first guess at the structure, which DFT may not use (5 atoms): 12 s on 4 vCPUs (Intel Xeon).", "Our DFT code, r²SCAN single point, 5 runs (5 atoms): from 6 s (175 k-points, spin-polarised) to 10 s (350 k-points, spin-polarised, light settings) on 4 vCPUs, summing to 39 s.", "Our DFT code, r²SCAN relaxation, 2 runs (5 atoms): 9 s (200 k-points, 5 steps) and 14 s (432 k-points, 4 steps) on 4 vCPUs.", "Our DFT code, r²SCAN single point with band energies, 3 runs (5 atoms, 504 k-points): from 8 s (bands at 17 k-points) to 15 s (bands at 239 k-points) on 4 vCPUs, summing to 34 s.", "Our DFT code, r²SCAN single point with band energies (5 atoms, 504 k-points, bands at 739 k-points): 8 s on 16 vCPUs (Intel Xeon).", "Our DFT code, r²SCAN single point with density of states (5 atoms, 250 k-points, 2,000-point k-mesh for the density of states): 14 s on 4 vCPUs (Intel Xeon).", "Our DFT code, r²SCAN+SOC single point with density of states (5 atoms, 250 k-points, 2,000-point k-mesh for the density of states): 22 s on 16 vCPUs (AMD EPYC).", "Our DFT code, r²SCAN+SOC single point with band energies (5 atoms, 250 k-points, bands at 10 k-points): 11 s on 4 vCPUs (AMD EPYC).", "Together these used 17 vCPU-minutes."]}}